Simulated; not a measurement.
{"formula": "Ba2VN3", "space_group": "Cmcm", "property": "Bader charges", "method": {"name": "r²SCAN, with Bader's analysis of the density", "program": "our DFT code", "known_error": "In our tests on over 100 crystals, our DFT code's and VASP's mean charges of an element differed by 0.01 e in the median, and by about 0.3 e at most, in perchlorates, where our DFT code's match a calculation with all the electrons."}, "notes": ["A Bader charge is not an oxidation state: in a salt it's usually smaller, and in an alloy it also counts how the atoms share the space.", "Our own script averages the atoms' charges, and gives any maximum of the density on a bond between two like atoms of a non-metal or metalloid to those atoms.", "The remaining notes are on the crystal's structure and ground state.", "The gap in r²SCAN is typically 20 to 30% too narrow, by our tests."], "caution": "The crystal's structure or ground state is in some doubt; see the notes after the results.", "values": {"mean_charges_e": {"Ba": 1.41, "V": 1.9, "N": -1.58}, "mean_basin_volumes_Å3": {"Ba": 26.1, "V": 8.1, "N": 18.0}}, "structure": {"cell": {"a": 12.032, "b": 6.5, "c": 5.849}, "sites": [["Ba", "8g", 0.1498, 0.272, 0.25], ["V", "4c", 0, 0.8258, 0.25], ["N", "4a", 0, 0, 0], ["N", "8g", 0.1256, 0.6825, 0.25]], "relaxed_in": "r²SCAN", "starting_structure": "a guess, made by putting other elements into another crystal's structure, and relaxing or resizing it with learned potentials"}, "ground_state": {"method": "r²SCAN", "program": "our DFT code", "energy_above_hull_meV_per_atom": 66, "magnetic_order": "none"}, "notes_on_the_results": {"notes": ["The remaining notes are on the crystal's structure and ground state.", "The crystal lies 66 meV per atom above another structure of this formula, one from the Materials Project in space group Cmce."]}, "run_times": {"this_property": ["Our DFT code, r²SCAN single point with Bader charges (12 atoms, 200 k-points): 23 s on 4 vCPUs (AMD EPYC)."]}}